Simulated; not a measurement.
{"series": "Loss of I from MClI as a radical, in the gas", "what_changes": "the central atom, M", "about": "These values are gathered from the members' own records, and the series may have further members that aren't given here. A pair of members is compared in the methods that have both. The methods disagree on it if two put it in opposite orders, each by more than any stated margin, and it's otherwise too close to tell if one is within that margin. Signs are counted likewise. A percentage is null where the mean size is within the margin. Agreement between methods doesn't show that they're right.", "quantities": [{"quantity": "the reaction's enthalpy at 298 K, in kJ/mol", "methods_and_checks": ["Single points, in Gaussian bases, on PBE0-D3(BJ) structures, with shared vibrational and spin–orbit terms. CCSD(T) is in a triple-zeta basis, with MP2's correction to quadruple zeta. A member may never have been made. The check that follows covers only the members that are marked as within it. On 36 measured main-group bond enthalpies (nearly all to H, halogens or alkyls, and none of them to Ga or In), ωB97M-V is off by a mean of 10 kJ/mol (3.1%), and passes the marks that were set beforehand."], "members": [{"member": "MgClI", "ωB97M-V": 324.1, "PBE0-D3(BJ)": 319.1, "r²SCAN-D4": 321.0, "ωB97M(2)": 318.4, "CCSD(T)": 325.5}, {"member": "ZnClI", "note": "It's within the check.", "ωB97M-V": 306.3, "PBE0-D3(BJ)": 310.3, "r²SCAN-D4": 309.9, "ωB97M(2)": 318.5, "CCSD(T)": 321.6}, {"member": "SeClI", "note": "It's within the check. SeCl has a degenerate ground state, whose spin–orbit lowering (about 10 kJ/mol to first order) is treated only roughly, and may be missed in part or wholly. Every method shares that error.", "ωB97M-V": 141.6, "PBE0-D3(BJ)": 161.7, "r²SCAN-D4": 158.7, "ωB97M(2)": 155.9, "CCSD(T)": 153.1}, {"member": "TeClI", "note": "It's within the check. TeCl has a degenerate ground state, whose spin–orbit lowering (about 22 kJ/mol to first order) is treated only roughly, and may be missed in part or wholly. Every method shares that error.", "ωB97M-V": 140.3, "PBE0-D3(BJ)": 161.7, "r²SCAN-D4": 157.0, "ωB97M(2)": 156.0, "CCSD(T)": 152.7}], "agreement": {"margin": 4.0, "all methods": {"on_each_member's_sign": {"agree": 4, "disagree": 0}, "on_each_pair's_order": {"agree": 4, "disagree": 0, "too_close_to_tell": 2}}, "PBE0-D3(BJ) against ωB97M-V": {"on_each_member's_sign": {"agree": 4, "disagree": 0}, "on_each_pair's_order": {"agree": 5, "disagree": 0, "too_close_to_tell": 1}, "mean_difference": 10.1, "mean_absolute_difference_as_percent_of_the_mean_size": 5.5, "mean_absolute_difference_in_changes_between_members_as_percent_of_their_mean_size": 13.3}, "r²SCAN-D4 against ωB97M-V": {"on_each_member's_sign": {"agree": 4, "disagree": 0}, "on_each_pair's_order": {"agree": 5, "disagree": 0, "too_close_to_tell": 1}, "mean_difference": 8.57, "mean_absolute_difference_as_percent_of_the_mean_size": 4.4, "mean_absolute_difference_in_changes_between_members_as_percent_of_their_mean_size": 10.3}, "ωB97M(2) against ωB97M-V": {"on_each_member's_sign": {"agree": 4, "disagree": 0}, "on_each_pair's_order": {"agree": 4, "disagree": 0, "too_close_to_tell": 2}, "mean_difference": 9.12, "mean_absolute_difference_as_percent_of_the_mean_size": 5.3, "mean_absolute_difference_in_changes_between_members_as_percent_of_their_mean_size": 9.3}, "CCSD(T) against ωB97M-V": {"on_each_member's_sign": {"agree": 4, "disagree": 0}, "on_each_pair's_order": {"agree": 4, "disagree": 0, "too_close_to_tell": 2}, "mean_difference": 10.1, "mean_absolute_difference_as_percent_of_the_mean_size": 4.5, "mean_absolute_difference_in_changes_between_members_as_percent_of_their_mean_size": 5.9}}}, {"quantity": "the length of the bond that breaks, in Å", "methods_and_checks": ["Relaxed in PBE0-D3(BJ), in the DFT code. On 33 measured gas-phase bond lengths, PBE0-D3(BJ) is off by a mean of 0.009 Å (0.5%), and passes the marks that were set beforehand."], "members": [{"member": "MgClI", "PBE0-D3(BJ)": 2.524}, {"member": "ZnClI", "PBE0-D3(BJ)": 2.384}, {"member": "SeClI", "PBE0-D3(BJ)": 2.492}, {"member": "TeClI", "PBE0-D3(BJ)": 2.67}]}]}